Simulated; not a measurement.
{"formula": "MgMn2O4", "space_group": "I4_1/amd", "property": "vacancy", "of": {"defect": "Mg vacancy", "charge": 0}, "method": {"name": "r²SCAN+U (U = 1.7 eV on Mn) supercell, relaxed in a fixed cell", "program": "dft", "known_error": ""}, "notes": ["It is in an antiferromagnetic supercell of 84 atoms that repeats every 10.2 Å.", "In the compound the chemical potential of Mg is at most its element's, and wherever it is lower, the vacancy costs less by as much.", "Only the neutral defect was calculated, though in a crystal with a gap a charged one may cost less.", "The remaining notes are on the crystal's structure and ground state.", "In our tests on oxides, the gap in r²SCAN with a U missed measured ones by 0.5 eV on average, and was about as often too wide as too narrow.", "r²SCAN+U can choose the wrong magnetic order, or give one to a crystal that really has none."], "caution": "The crystal's structure or ground state is in some doubt; see the notes after the results.", "values": {"formation_energy_with_its_atom_put_in_its_element_eV": 6.41, "element_as": "hcp Mg (space group P6_3/mmc)", "change_of_net_moment_muB": 2.0}, "structure": {"origin_choice": 2, "cell": {"a": 5.727, "c": 9.332}, "sites": [["Mg", "4a", 0, 0.75, 0.125], ["Mn", "8d", 0, 0, 0.5], ["O", "16h", 0, 0.0243, 0.2538]], "relaxed_in": "r²SCAN+U (U = 1.7 eV on Mn)", "starting_structure": "a measured one from the Crystallography Open Database"}, "ground_state": {"method": "r²SCAN+U", "program": "dft", "energy_above_hull_meV_per_atom": 0, "magnetic_order": "antiferromagnetic"}, "notes_on_the_results": {"notes": ["Relaxing moves the nearest atoms: 4 O by 0.14 to 0.31 Å outwards. The distances that shorten by 0.4 Å or more, to under 3.6 Å, are 2 Mn–O from 2.30 to 1.89 Å.", "The crystal's gap in r²SCAN+U is 1.68 eV, and the vacancy leaves 1.0 empty states in it, about 1.4 eV above the valence band. Further empty levels lie down to about 0.2 eV under the conduction band, and its filled levels lie up to about 0.3 eV above the valence band.", "If Mg's charge in the crystal is +2, as was assumed, its vacancy leaves two holes. A U can hold them on single atoms, so relaxations were started with them on chosen atoms, and with none chosen. In the lowest, they go mainly to 2 Mn at 3.8 Å from the empty site. The moment within those atoms' spheres is 2.6 μB, against 3.3 in the crystal. Of the three starts, one ended in that state. The start on 1 Mn at 3.4 Å and 1 Mn at 5.3 Å ended with them on 2 Mn at 3.8 Å, 0.03 eV higher, and with a net moment of 0.0 μB in the cell against the lowest's 2.0. The start with none chosen ended with them on 2 Mn at 3.8 Å, 0.04 eV higher, and with a net moment of 0.0 μB in the cell against the lowest's 2.0. No start put a lone hole on a single anion. Other placements may be lower.", "A learned potential (PET-OMat) gave DFT its first guess. It also pushed the atoms around this vacancy to look for other minima, and the lowest that it reached in that way led DFT to a higher form. Two further starting structures for DFT had a new bond between two of the vacancy's anions. Those gave no clearly lower form. Also relaxed: the same site from a pushed guess, 0.09 eV higher (its largest move is Mg's 1.84 Å and its shortest new contact is Mn–O at 1.88 Å).", "The remaining notes are on the crystal's structure and ground state.", "In its magnetic order, a distortion strains the crystal by up to 0.3%, which is averaged out in the structure that is given."]}, "run_times": {"this_property": ["The learned potential PET-OMat, relaxations of a supercell with a vacancy (83 atoms, 1 defect position): 81 s on 16 vCPUs (AMD EPYC).", "r²SCAN+U relaxation in a fixed cell, 13 runs (8 k-points, spin-polarised): from 84 s (84 atoms, 5 steps) to 4.7 min (83 atoms, 14 steps) on 16 vCPUs (AMD EPYC), summing to 44 min.", "r²SCAN+U single point (14 atoms, 48 k-points, spin-polarised): 14 s on 4 vCPUs (AMD EPYC).", "r²SCAN+U single point, 3 runs (spin-polarised): from 12 s (14 atoms, 162 k-points) to 2.5 min (83 atoms, 3×3×3 k-mesh) on 16 vCPUs (AMD EPYC), summing to 4.8 min.", "Together these used 13 vCPU-hours.", "Its runs, timed or not, include those on the perfect crystal, but not any shared ones behind its element's energy."]}}